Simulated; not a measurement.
{"material": "amorphous SiO₂/largely crystalline HfO₂ with an oxide layer of 75% Li and 25% Pb", "family": "dipole layers between amorphous silica and largely crystalline hafnia", "design": {"dopant": "Li", "codopant": "Pb", "share": 25}, "added_cations_1e14_per_cm2": {"Li": 5.44, "Pb": 1.81}, "method": "Learned potentials made this structure. NEP89 quenched the two films, and PET-MAD relaxed them, and then, with every mass set to 25 u, melted the middle of the stack at 5000 K, held it at 3200 K for 4.5 ps, cooled it to 1400 K in 9 ps and then to 100 K, and relaxed it. r²SCAN at 500 eV (PAW, Γ point, dipole correction) then relaxed it for up to 12 steps, towards 0.12 eV/Å. Atoms tagged 0 stayed where the potentials put them, and those tagged 2 moved as one body. The undoped stacks' and crystalline oxides' values were calculated beforehand in the DFT code, with the same PAW files. A threshold shift is the vacuum step of a blank, which is the same stack with a layer of HfO₂, less this stack's.", "check_against_measurements": "This method missed its check: for six elements, differences between mean shifts were 0.32 V off, where 0.25 was allowed and predicting no change gives 0.44. That supports a large change's direction, and not its size. The other quantities are unchecked. No measured shift was compared for Li. No measured shift was compared for Pb.", "limits": "There is no silicon channel, gate metal or fixed charge, and the layer was put at the interface by hand. The potentials have no explicit long-range electrostatics. PET-MAD's energies favour large dipoles more than r²SCAN's do, so it probably exaggerates differences between layers. The slab's free faces can set its gap. The melt's height is fixed by an assumed volume for each oxide, which the added thickness mostly repeats.", "note": "This is one small glass. Its step scatters from glass to glass by 0.6 to 1.2 V, depending on the layer, so only the mean of many is a prediction. A state's shares are as the DFT code divides it among the atoms, and another division would give other shares.", "zero_of_the_shifts": "The blank only adds HfO₂ to HfO₂, which should shift nothing, yet its vacuum step lies 0.26 ± 0.05 V from that of the stack with no layer, for an unknown cause. So the zero of these shifts is unsure by about that much, and those from the blank were mostly more negative than the measured ones.", "threshold_shift_of_all_cells_V": {"mean": -0.996, "standard_error": 0.079, "cells": 126, "mean_from_the_stack_with_no_layer": -0.726}, "r2SCAN": {"vacuum_step_hafnia_less_silica_eV": 0.337, "slab_gap_eV": 3.868, "highest_filled_state_shares": {"Si": 0.01, "O": 0.8, "Hf": 0.03, "Li": 0.02, "Pb": 0.14}, "lowest_empty_state_shares": {"Si": 0.24, "O": 0.69, "Hf": 0.0, "Li": 0.04, "Pb": 0.02}, "threshold_shift_V": -2.479, "largest_force_left_eV_per_angstrom": 0.084, "dopants": {"Li": {"effective_coordination_number": 3.32, "oxygen_bond_angstrom": 1.996, "share_of_its_oxygens_on_Si": 0.61, "share_of_its_oxygens_on_Hf": 0.67}, "Pb": {"effective_coordination_number": 4.18, "oxygen_bond_angstrom": 2.418, "share_of_its_oxygens_on_Si": 0.7, "share_of_its_oxygens_on_Hf": 0.6}}, "Si_O_Si_bridges": 41, "oxygens_on_one_Si": 14, "O_O_bonds": 0}, "structure_from_the_learned_potentials": {"cell_angstrom": [10.5, 10.5, 28.0], "elements": "Si Si O O O Si O Si Si O O Si O O Si O O O O O O Si O O Si Si Si Si O O O Si O O O O Si O Si O O O O O Si O O O Si O O Si O Si O O Si O O O Si O Si O O O O O Si O Si O Hf O Hf O O O O O O O O O Hf Hf Hf Hf O O O O O O O Hf Hf Hf O O O O O Hf Hf O O O O Hf O Hf O O O Hf O Hf Hf O Hf O O Hf O O O O Hf Hf Hf O Hf O O O O O Hf O Hf O O O Li Pb O Li Pb O Li O Li O O Li Li", "tags": "1101001110111000010010110100001001100010000000110111110001011111001110111111111111212121212221121122212222212222121221221212122121211121211112221111111111111", "positions_angstrom": [[4.373, 5.182, 14.452], [5.703, 7.497, 9.615], [6.332, 1.3, 5.302], [0.058, 3.996, 13.983], [5.314, 8.679, 8.509], [4.929, 1.329, 6.155], [4.992, 2.146, 11.749], [8.037, 3.469, 10.628], [9.728, 6.922, 12.49], [9.841, 3.925, 7.029], [6.612, 4.071, 11.13], [9.206, 0.818, 11.507], [1.174, 3.347, 11.685], [1.359, 10.039, 5.548], [8.41, 9.022, 7.496], [3.289, 8.158, 5.729], [5.456, 6.79, 6.525], [9.208, 4.082, 11.56], [3.045, 9.826, 7.741], [9.927, 9.384, 7.067], [4.42, 6.608, 10.12], [8.284, 3.799, 7.49], [2.892, 2.315, 10.072], [1.963, 7.341, 18.832], [10.483, 0.13, 6.194], [5.257, 8.248, 14.144], [7.74, 1.018, 6.076], [6.879, 6.454, 7.22], [4.402, 2.863, 6.236], [0.426, 1.409, 7.064], [10.151, 7.885, 13.7], [3.821, 6.833, 6.508], [3.861, 0.31, 5.465], [5.493, 4.527, 15.432], [5.22, 1.782, 15.146], [8.003, 7.577, 6.891], [0.567, 2.962, 7.455], [3.082, 6.84, 7.986], [1.732, 3.441, 10.17], [7.867, 2.301, 7.063], [8.279, 9.181, 9.088], [9.19, 0.723, 5.322], [6.716, 6.516, 8.839], [3.444, 5.372, 5.881], [4.472, 10.071, 8.515], [1.948, 3.514, 6.881], [9.534, 1.231, 13.026], [4.235, 0.106, 10.031], [2.856, 9.693, 6.111], [4.538, 6.794, 14.451], [8.227, 1.87, 10.681], [3.394, 5.756, 9.168], [6.628, 8.026, 10.841], [5.517, 3.058, 16.127], [8.104, 3.951, 9.082], [0.556, 2.949, 9.073], [3.469, 4.04, 6.831], [8.966, 9.416, 15.377], [7.447, 10.14, 6.858], [8.18, 10.004, 11.596], [5.832, 3.398, 12.426], [2.865, 0.713, 12.255], [0.06, 4.317, 12.403], [0.43, 5.878, 12.129], [3.98, 4.497, 8.336], [5.157, 0.792, 7.689], [2.173, 5.012, 9.942], [0.081, 0.499, 10.77], [3.78, 1.315, 11.086], [7.414, 4.981, 6.795], [8.128, 8.724, 10.646], [9.244, 7.645, 11.097], [8.953, 4.036, 17.16], [5.097, 9.471, 15.234], [7.196, 1.436, 18.548], [2.865, 4.826, 14.926], [4.212, 3.021, 17.103], [7.047, 2.894, 16.861], [7.232, 7.92, 16.976], [0.487, 4.958, 17.158], [5.459, 0.243, 18.743], [5.556, 8.032, 19.066], [2.028, 9.588, 22.69], [8.418, 5.401, 15.798], [2.026, 2.904, 21.164], [3.46, 0.601, 15.121], [5.525, 8.153, 21.17], [7.194, 6.648, 18.56], [3.776, 6.749, 20.684], [5.61, 2.688, 19.165], [9.027, 9.584, 22.694], [7.275, 9.271, 20.877], [2.025, 1.528, 22.637], [9.036, 7.985, 19.038], [3.564, 0.2, 17.082], [3.778, 0.238, 22.262], [8.569, 7.373, 15.069], [0.144, 1.464, 18.438], [2.026, 6.778, 22.639], [0.276, 9.271, 20.874], [0.279, 6.75, 20.683], [7.251, 0.04, 17.018], [0.276, 4.021, 20.871], [5.526, 2.905, 21.164], [7.277, 0.237, 22.263], [2.024, 4.336, 22.691], [7.274, 6.751, 20.684], [3.945, 8.002, 17.106], [3.775, 1.5, 20.68], [7.276, 5.488, 22.263], [0.278, 1.499, 20.678], [9.026, 2.904, 21.164], [8.951, 2.802, 18.934], [5.527, 4.332, 22.693], [6.846, 7.903, 14.068], [3.776, 5.488, 22.265], [7.277, 1.5, 20.68], [1.3, 3.748, 15.545], [0.277, 5.487, 22.262], [9.026, 6.775, 22.637], [9.066, 9.389, 17.391], [3.776, 4.022, 20.876], [0.478, 10.241, 17.493], [9.026, 8.154, 21.168], [10.061, 7.574, 16.734], [3.779, 9.274, 20.873], [9.026, 1.524, 22.633], [8.818, 5.443, 18.593], [2.027, 8.154, 21.167], [3.993, 6.757, 18.543], [0.277, 0.238, 22.26], [1.993, 2.295, 18.949], [3.928, 1.679, 18.533], [8.936, 0.334, 18.855], [5.526, 9.582, 22.698], [5.566, 5.577, 18.252], [9.027, 4.334, 22.691], [2.208, 9.672, 14.548], [5.513, 9.349, 17.275], [10.305, 2.559, 16.684], [0.109, 6.6, 18.362], [5.527, 1.522, 22.631], [7.277, 4.022, 20.874], [5.523, 6.773, 22.639], [0.277, 9.415, 14.696], [2.486, 8.905, 12.471], [4.65, 8.793, 12.77], [8.116, 4.44, 14.072], [7.557, 0.694, 14.26], [2.133, 2.046, 15.15], [1.002, 1.332, 12.481], [4.783, 4.563, 12.964], [0.857, 0.775, 9.241], [8.476, 6.148, 13.186], [6.981, 3.008, 13.455], [2.205, 9.158, 17.174], [6.806, 6.723, 12.508]]}, "structure_after_r2SCAN": {"cell_angstrom": [10.5, 10.5, 28.0], "elements": "Si Si O O O Si O Si Si O O Si O O Si O O O O O O Si O O Si Si Si Si O O O Si O O O O Si O Si O O O O O Si O O O Si O O Si O Si O O Si O O O Si O Si O O O O O Si O Si O Hf O Hf O O O O O O O O O Hf Hf Hf Hf O O O O O O O Hf Hf Hf O O O O O Hf Hf O O O O Hf O Hf O O O Hf O Hf Hf O Hf O O Hf O O O O Hf Hf Hf O Hf O O O O O Hf O Hf O O O Li Pb O Li Pb O Li O Li O O Li Li", "tags": "1101001110111000010010110100001001100010000000110111110001011111001110111111111111212121212221121122212222212222121221221212122121211121211112221111111111111", "positions_angstrom": [[3.798, 5.218, 14.118], [5.67, 7.483, 9.6], [6.332, 1.3, 5.302], [-0.371, 4.063, 13.913], [5.314, 8.679, 8.509], [4.929, 1.329, 6.155], [4.948, 2.116, 11.669], [7.898, 3.504, 10.625], [9.513, 6.976, 12.411], [9.841, 3.925, 7.029], [6.451, 4.127, 11.052], [9.024, 0.83, 11.632], [1.036, 3.444, 11.709], [1.359, 10.039, 5.548], [8.41, 9.022, 7.496], [3.289, 8.158, 5.729], [5.456, 6.79, 6.525], [9.081, 4.18, 11.472], [3.045, 9.826, 7.741], [9.927, 9.384, 7.067], [4.419, 6.567, 10.107], [8.284, 3.799, 7.49], [2.786, 2.312, 10.142], [1.212, 7.4, 18.536], [10.483, 0.13, 6.194], [4.689, 8.198, 13.729], [7.74, 1.018, 6.076], [6.879, 6.454, 7.22], [4.402, 2.863, 6.236], [0.426, 1.409, 7.064], [9.748, 7.995, 13.606], [3.821, 6.833, 6.508], [3.861, 0.31, 5.465], [4.853, 4.658, 15.21], [4.613, 1.942, 14.771], [8.003, 7.577, 6.891], [0.567, 2.962, 7.455], [3.082, 6.84, 7.986], [1.664, 3.468, 10.222], [7.867, 2.301, 7.063], [8.279, 9.181, 9.088], [9.19, 0.723, 5.322], [6.716, 6.516, 8.839], [3.444, 5.372, 5.881], [4.472, 10.071, 8.515], [1.948, 3.514, 6.881], [9.254, 1.107, 13.191], [4.152, 0.118, 10.011], [2.856, 9.693, 6.111], [3.84, 6.831, 14.083], [8.071, 1.913, 10.802], [3.374, 5.746, 9.168], [6.565, 8.024, 10.826], [4.828, 3.168, 15.837], [8.104, 3.951, 9.082], [0.556, 2.949, 9.073], [3.469, 4.04, 6.831], [8.229, 9.452, 15.062], [7.447, 10.14, 6.858], [8.025, 10.004, 11.571], [5.605, 3.47, 12.334], [2.81, 0.741, 12.313], [-0.109, 4.41, 12.37], [0.276, 5.97, 12.161], [3.98, 4.497, 8.336], [5.157, 0.792, 7.689], [2.136, 5.016, 9.925], [-0.06, 0.589, 10.934], [3.702, 1.294, 11.091], [7.414, 4.981, 6.795], [8.049, 8.734, 10.622], [9.205, 7.673, 10.968], [8.31, 4.059, 16.848], [4.521, 9.477, 14.774], [6.44, 1.484, 18.202], [2.295, 4.781, 14.528], [3.409, 3.072, 16.694], [6.324, 2.974, 16.596], [6.507, 7.966, 16.642], [-0.112, 4.985, 16.948], [4.73, 0.258, 18.39], [4.791, 8.092, 18.691], [1.246, 9.617, 22.329], [7.823, 5.43, 15.502], [1.244, 2.933, 20.804], [2.947, 0.666, 14.606], [4.743, 8.182, 20.809], [6.431, 6.67, 18.21], [2.994, 6.779, 20.323], [4.815, 2.715, 18.78], [8.245, 9.613, 22.334], [6.494, 9.301, 20.516], [1.243, 1.557, 22.276], [8.256, 8.012, 18.699], [2.978, 0.27, 16.602], [2.996, 0.268, 21.901], [8.005, 7.389, 14.791], [-0.603, 1.462, 18.119], [1.244, 6.807, 22.279], [-0.506, 9.3, 20.513], [-0.503, 6.78, 20.322], [6.507, 0.137, 16.614], [-0.506, 4.051, 20.511], [4.744, 2.934, 20.804], [6.495, 0.266, 21.902], [1.242, 4.366, 22.33], [6.492, 6.781, 20.323], [3.195, 8.067, 16.697], [2.993, 1.53, 20.32], [6.495, 5.517, 21.902], [-0.503, 1.529, 20.318], [8.244, 2.933, 20.803], [8.216, 2.812, 18.583], [4.746, 4.362, 22.333], [6.248, 7.746, 13.744], [2.994, 5.517, 21.904], [6.496, 1.529, 20.319], [0.869, 3.702, 15.45], [-0.505, 5.516, 21.901], [8.245, 6.804, 22.276], [8.322, 9.414, 17.093], [2.995, 4.051, 20.515], [-0.277, 10.277, 17.129], [8.244, 8.183, 20.808], [9.35, 7.613, 16.45], [2.997, 9.303, 20.512], [8.244, 1.553, 22.272], [8.071, 5.47, 18.249], [1.245, 8.183, 20.806], [3.222, 6.852, 18.176], [-0.505, 0.268, 21.9], [1.251, 2.303, 18.553], [3.186, 1.679, 18.151], [8.16, 0.347, 18.523], [4.744, 9.611, 22.338], [4.776, 5.644, 17.922], [8.245, 4.364, 22.331], [1.575, 9.74, 14.243], [4.769, 9.382, 16.899], [9.692, 2.593, 16.389], [-0.614, 6.63, 18.076], [4.745, 1.551, 22.271], [6.495, 4.051, 20.514], [4.742, 6.802, 22.278], [-0.515, 9.83, 14.27], [1.917, 8.939, 12.216], [4.121, 8.687, 12.318], [7.975, 4.47, 13.832], [6.898, 0.675, 14.134], [1.512, 2.026, 14.67], [0.703, 1.497, 12.884], [4.41, 4.564, 12.699], [0.672, 0.914, 9.394], [8.194, 6.199, 12.952], [6.708, 3.177, 13.43], [1.472, 9.254, 16.363], [6.485, 6.543, 12.283]]}, "run_times": ["melt and quench of 2 cells with the learned potential PET-MAD, 64 runs (157 atoms): 3,296 to 5,521 s each on 4 vCPUs (AMD EPYC, Intel Xeon).", "r²SCAN relaxation, 126 runs (157 atoms): 100 to 691 s each on 16 vCPUs (AMD EPYC, Intel Xeon).", "HSE06 single point, 4 runs (157 atoms): 333 to 671 s each on 16 vCPUs (AMD EPYC, Intel Xeon)."]}